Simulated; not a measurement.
{"formula": "CsBi2", "space_group": "Fd-3m", "property": "relaxed structure and ground state", "method": {"name": "PBE0", "program": "dft", "in_general": "The crystal is relaxed with density functional theory in a plane-wave PAW code, using PBE0, a hybrid functional with a quarter of exact exchange, with spin. DFT starts from a learned potential's guess (PET-MAD or PET-OMat) where that lies near the starting structure, and from the starting structure too where the guess goes far. A few collinear magnetic orders are tried wherever a moment survives, and the relaxation keeps the starting symmetry unless such an order lowers it. All this is at 0 K, for perfectly ordered crystals, without zero-point energy, spin–orbit coupling, a Hubbard U or long-range dispersion forces. Here r²SCAN relaxes each crystal first and searches its magnetic orders. PBE0 then relaxes it again on a coarser k-mesh, and its energy is corrected to a finer mesh by the change that r²SCAN shows between the two. In HSE06, where we tested it, that leaves an error of about 2 meV per atom in an insulator, and up to 20 in a metal. Where both functionals give a crystal no moments and a gap of over 0.15 eV, and r²SCAN shows that the coarser mesh displaces its structure, that is corrected in the same way."}, "caution": "Some of these results are doubtful; see the notes after them.", "structure": {"origin_choice": 2, "cell": {"a": 9.766}, "sites": [["Cs", "8a", 0.125, 0.125, 0.125], ["Bi", "16d", 0.5, 0.5, 0.5]], "relaxed_in": "PBE0", "starting_structure": "a calculated one from the Materials Project", "before_relaxation": {"space_group": "Fd-3m", "origin_choice": 2, "cell": {"a": 9.759}, "sites": [["Cs", "8a", 0.125, 0.125, 0.125], ["Bi", "16d", 0.5, 0.5, 0.5]]}}, "values": {"volume_Å3_per_atom": 38.81, "density_g_per_cm3": 7.86, "formation_energy_eV_per_atom": -0.296, "band_gap_eV": 0.0, "magnetic_order": "none"}, "notes_on_the_results": {"notes": ["Relaxed CsBi₂: space group Fd-3m, 6 atoms in the primitive cell, 38.81 Å³ per atom, 7.86 g/cm³", "Neighbours: Cs has 12 Bi at 4.05 Å and 4 Cs at 4.23 Å. Bi has 6 Bi at 3.45 Å and 6 Cs at 4.05 Å.", "Formation energy: −0.296 eV per atom, from bcc Cs (space group Im-3m) and rhombohedral Bi (space group R-3m).", "Magnetism: no moments. No lower state with moments came from a search in r²SCAN.", "PBE0 began from r²SCAN's result, and ran on a coarser k-mesh. Its energy is corrected to a finer mesh by the change that r²SCAN shows between the two, which in a metal leaves it uncertain by 5 to 20 meV per atom. That finer k-mesh (8×8×8) was chosen by PBEsol single points, as the coarsest of those tried that came within 3 meV per atom and 0.03 GPa of a run with 24,389 points. A metal's energy can swing from one mesh to the next, so the next finer ones needn't come as near.", "The structure isn't corrected for PBE0's coarser mesh, on which r²SCAN's pressure is 0.2 GPa too high, so its volume is probably too large, by roughly 1%.", "r²SCAN had relaxed the crystal to 38.85 Å³ per atom.", "Band gap (PBE0): none, so it is a metal."], "on_the_method": {"caveats": ["The structure isn't corrected for PBE0's coarser mesh, on which r²SCAN's pressure is 0.2 GPa too high, so its volume is probably too large, by roughly 1%."]}}, "run_times": {"this_calculation": ["r²SCAN single point, 10 runs: from 4 s (6 atoms, 5×5×5 k-mesh, spin-polarised, light settings) to 20 s (12 atoms, 108 k-points, spin-polarised, light settings) on 4 vCPUs, summing to 85 s.", "r²SCAN relaxation, 3 runs (6 atoms): from 9 s (6×6×6 k-mesh, spin-polarised, 3 steps) to 21 s (8×8×8 k-mesh, 4 steps) on 4 vCPUs, summing to 40 s.", "PBEsol single point, 10 runs (6 atoms): from 7 s (8×8×8 k-mesh) to 2.5 min (29×29×29 k-mesh) on 4 vCPUs (Intel Xeon), summing to 5.8 min.", "PBE0 relaxation (6 atoms, 4×4×4 k-mesh, 3 steps): 62 s on 16 vCPUs (Intel Xeon).", "Together these used 48 vCPU-minutes."]}}